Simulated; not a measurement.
{"formula": "Ta4GeC2As", "space_group": "P-6m2", "property": "orbital make-up of the electronic states", "method": {"name": "r²SCAN, with Löwdin's projections of the states", "program": "our DFT code", "known_error": "In our tests on 61 crystals, our DFT code and VASP agreed within 0.05 eV on a centre and 1 point on a share nine times in ten, but another choice of orbitals often changes a share by 10 to 60% of itself, and typically moves a centre by 0.1 eV, or by 0.3 for an early metal's d and 0.7 for a metal's p."}, "notes": ["Our DFT code projects the states on free atoms' orbitals, made orthogonal by Löwdin's method, and our own script averages over energy, so counts and shares are approximate.", "A shell's centre is the mean energy of the middle 80% of its filled states, over all its element's atoms, and its marks are the means around their 10% and 90% points. Its count includes its share of the bonds, so a formally empty shell has one too.", "Energies are from the Fermi level, and states are counted down to −17 eV. A shell may have gaps between its marks, so its centre is a mean and needn't be a level. Weight in a distant band can pull a mark far out, and the centre too.", "Densities of states are of both spins, and are converged to about 5%, except beside narrow peaks and in dips. Those at the Fermi level are averaged over about 0.1 eV, so beside a steep edge they take in its tail.", "The rest of the states lies in shells that aren't named, such as most elements' outer s, or in no orbital, as between the atoms. Most metals' empty p shells aren't projected on, so their neighbours' counts and shares take in part of that weight.", "These states are calculated without spin–orbit coupling, which would split Ta 5d."], "structure": {"cell": {"a": 3.307, "c": 11.968}, "sites": [["Ta", "2g", 0, 0, 0.3462], ["Ta", "2h", "1/3", "2/3", 0.1576], ["Ge", "1a", 0, 0, 0], ["C", "2i", "2/3", "1/3", 0.2514], ["As", "1d", "1/3", "2/3", 0.5]], "relaxed_in": "r²SCAN", "starting_structure": "a calculated one from the Open Quantum Materials Database"}, "values": {"filled_shells": {"Ta 5d": {"electrons_per_atom": 3.9, "centre_eV": -3.97, "lower_mark_eV": null, "upper_mark_eV": -0.9}, "Ge 4s": {"electrons_per_atom": 1.3, "centre_eV": -9.27, "lower_mark_eV": -10.8, "upper_mark_eV": -5.5}, "Ge 4p": {"electrons_per_atom": 2.9, "centre_eV": -3.38, "lower_mark_eV": -7.0, "upper_mark_eV": -0.9}, "C 2p": {"electrons_per_atom": 3.3, "centre_eV": -5.26, "lower_mark_eV": -7.1, "upper_mark_eV": -3.4}, "As 4s": {"electrons_per_atom": 1.5, "centre_eV": -12.41, "lower_mark_eV": -13.8, "upper_mark_eV": -8.7}, "As 4p": {"electrons_per_atom": 3.7, "centre_eV": -4.49, "lower_mark_eV": -7.2, "upper_mark_eV": -1.8}}, "states_at_the_fermi_level_per_eV_per_atom": 0.23, "mean_states_per_eV_per_atom_in_ranges_from_the_fermi_level": {"−1.5 to 0 eV": 0.31, "−0.3 to 0 eV": 0.24, "0 to 0.3 eV": 0.26, "0 to 1.5 eV": 0.37}, "shares_at_the_fermi_level_percent": {"Ta 5d": 74, "C 2p": 8, "Ge 4p": 7, "As 4p": 6, "Ge 4s": 1, "As 4s": 1, "the rest": 3}, "states_at_the_fermi_level_per_eV_per_atom_of_its_element": {"Ta 5d": 0.34, "Ge 4s": 0.022, "Ge 4p": 0.12, "C 2p": 0.073, "As 4s": 0.013, "As 4p": 0.11}}, "ground_state": {"method": "r²SCAN", "program": "our DFT code", "energy_above_hull_meV_per_atom": 5, "magnetic_order": "none"}, "notes_on_the_results": {"notes": ["Part of Ta 5d lies far down, among the s bands, which pull its lower mark down to −9.5 eV, so that isn't given as a value.", "Within 1.5 eV of the Fermi level the density of states, per eV and atom and averaged over about 0.1 eV, is highest (0.54) at the upper end of that range. Within 1.5 eV of the Fermi level it is lowest (0.22) at −0.05 eV."]}, "run_times": {"this_property": ["Our DFT code, r²SCAN single point with density of states (8 atoms, 432 k-points, 3,174-point k-mesh for the density of states): 64 s on 4 vCPUs (AMD EPYC)."]}}